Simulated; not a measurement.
{"formula": "Ba3Lu4O9", "space_group": "R3", "property": "pair of antisites", "of": {"defect": "Ba and Lu on each other's sites", "charge": 0}, "method": {"name": "r²SCAN supercell, relaxed in a fixed cell", "program": "dft", "known_error": "It wasn't checked against measurement; in seven tests a larger cell changed it by up to 0.34 eV, and may change it by more where the two atoms aren't neighbours or leave their sites."}, "notes": ["Two nearby atoms of unlike elements, from among Ba and Lu, were exchanged in a supercell of 64 atoms that repeats every 10.8 Å, and all atoms were relaxed in the fixed cell.", "Only the neutral defect was calculated, though in a crystal with a gap a charged one may cost less.", "An element's sites are numbered in the order in which the structure lists them.", "The remaining notes are on the crystal's structure and ground state.", "The gap in r²SCAN is typically 20 to 30% too narrow, by our tests."], "structure": {"cell": {"a": 5.999, "c": 24.866}, "sites": [["Ba", "3a", 0, 0, 0], ["Ba", "3a", 0, 0, 0.1617], ["Ba", "3a", 0, 0, 0.5829], ["Lu", "3a", 0, 0, 0.2987], ["Lu", "3a", 0, 0, 0.4233], ["Lu", "3a", 0, 0, 0.7373], ["Lu", "3a", 0, 0, 0.8623], ["O", "9b", 0.0009, 0.5412, 0.5808], ["O", "9b", 0.0137, 0.443, 0.0247], ["O", "9b", 0.1134, 0.7646, 0.4683]], "relaxed_in": "r²SCAN", "starting_structure": "a calculated one from the Materials Project"}, "values": {"energy_to_exchange_two_nearby_atoms_eV": 1.94}, "ground_state": {"method": "r²SCAN", "program": "dft", "energy_above_hull_meV_per_atom": 0, "magnetic_order": "none"}, "notes_on_the_results": {"notes": ["The cheapest pair is Ba1–Lu3 (3.88 Å), whose exchange takes 1.94 eV.", "The mean distance to the atoms that were nearest to each site goes from 2.72 to 2.30 Å with Lu on Ba1's site (6 O, which end at 2.17 to 2.36 Å) and from 2.25 to 2.61 Å with Ba on Lu3's site (6 O, which end at 2.43 to 2.84 Å). The distances that shorten by 0.4 Å or more, to under 3.6 Å, are 1 Lu–O from 2.69 to 2.17 Å, 1 Ba–Lu from 3.97 to 3.55 Å, 3 Lu–O from 2.76 to 2.33 Å, 3 Ba–O from 3.40 to 2.82 Å, 2 Ba–O from 3.41 to 2.94 Å, 1 Ba–O from 4.30 to 3.60 Å and 5 more, which may include new bonds. One O atom moves by 0.9 Å.", "The crystal's gap in r²SCAN is 3.95 eV, and the swap leaves no level deep in it, and no free electrons or holes. Its filled levels lie up to about 0.1 eV above the valence band.", "A learned potential (PET-OMat) gave DFT its first guesses, and found no other low minimum by pushing the atoms around this pair, leaving aside any in which it goes back. Also relaxed: Ba2–Lu2 (3.90 Å), at the same energy; Ba1–Lu2 (4.12 Å), 0.56 eV higher; Ba2–Lu3 (4.14 Å), 0.56 eV higher; Ba1–Lu4 (3.42 Å), 0.60 eV higher; Ba1–Lu1 (3.57 Å), 0.80 eV higher; Ba2–Lu4 (3.56 Å), 0.87 eV higher. Further pairs were relaxed only with that potential, which puts Ba2–Lu1 (3.41 Å), Ba3–Lu4 (3.71 Å), Ba3–Lu2 (3.97 Å) and 2 more higher, though it can misrank them."]}, "run_times": {"this_property": ["The learned potential PET-OMat, relaxations of a supercell with an antisite pair (64 atoms, 12 defect positions): 72 s on 16 vCPUs (AMD EPYC).", "r²SCAN relaxation in a fixed cell, 8 runs (64 atoms, 9 k-points): from 44 s (6 steps) to 92 s (5 steps) on 16 vCPUs (AMD EPYC), summing to 8.1 min.", "r²SCAN single point, 16 runs (64 atoms): from 39 s to 1.9 min (both of those: 9 k-points, spin-polarised) on 16 vCPUs, summing to 17 min.", "r²SCAN single point, 2 runs (16 atoms): 9 s (36 k-points) and 16 s (108 k-points) on 4 vCPUs (AMD EPYC).", "Together these used 7.1 vCPU-hours.", "Its runs, timed or not, include those on the perfect crystal."]}}